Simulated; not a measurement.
{"property": "binding energies and charge levels of a defect pair", "host": "bixbyite Sc₂O₃", "formula": "Sc2O3", "space_group": "Ia-3", "defect": "an interstitial H next to an interstitial H", "symbol": "H_i–H_i", "method": "The defects' values and the gaps are calculated by DFT, and not measured. The main ones are the hybrid HSE06's, with PBE0's and r²SCAN's beside them where those were obtained. The program is the DFT code, a plane-wave PAW code, at 420 eV, with one mean-value k-point in each supercell. In every functional the cell is held at r²SCAN's lattice, and the host's sites and the distances between them are r²SCAN's. At each charge r²SCAN relaxed many starts in the small cell (sites, bonds made or broken, spins and random moves), and the best of those in the main cell. HSE06 then relaxed the best few at the charges that might be stable, with further starts where a carrier might settle on one atom. PBE0, whose gap is wider, relaxed HSE06's lowest states again. Charged cells have Kumagai and Oba's correction (Phys. Rev. B 89, 195205), by our own code, with the static permittivity. Band edges are the perfect crystal's in the same functional, a hybrid's from a coarse mesh plus r²SCAN's change to a fine one, and they aren't shifted to the measured gap. As a check of the size, r²SCAN's lowest structures were relaxed again in the large cell. There is no spin–orbit coupling, dispersion term or vibrational energy. Each run's spin is collinear and fixed. Open shells with no net spin were tried only on dangling bonds in a covalent crystal, or where some moments had turned over by themselves. Holes on separate anions were mostly tried only with parallel spins, so their net spin is undecided.", "known_error": "Against 60 measured levels of pairs, most of them in Si and none a deep one in an oxide, this method's HSE06 missed by 0.09 eV on average and by at most 0.42, so close levels or spins may be in the wrong order, and 14 of the 60 came out metastable or at or beyond a band's edge. Against 18 measured binding energies HSE06 missed by 0.21 eV on average and by at most 0.74, nearly always binding too strongly. Other functionals' values weren't checked against measurements. Levels in wide-gap oxides and nitrides are probably less sure, since they move with the share of exact exchange. The large cell moved about 95% of r²SCAN's levels and bindings by 0.09 eV or less, though it tends to move a layered host's further. Searching 61 defects again, with three times the random moves, found a lower state in HSE06 for 5 of them, by 0.2 to 0.5 eV, and at 7 of 183 stable charges.", "definitions": "The two parts are nearest neighbours of their kinds of site, and an interstitial lies beside its partner or on an atom beside it. A binding energy is the separate parts' energy less the pair's, so it's positive where they attract. At a fixed charge the parts share it in the cheapest way that their counted states allow, which may leave a hole (h⁺) or an electron (e⁻) to the crystal. At a given Fermi level each has its own stable charge, and electrons come and go at that level. A neutral defect is the lowest of its neutral state and its charged ones with their carriers given to the crystal, at the band's edge or self-trapped. Each charge has the lowest sites, shape and spin that were found for it, so a level may join states on unlike sites. Levels are thermodynamic. Stable charges, structures and unlabelled values are HSE06's. A level at or just beyond an edge is of a localised state, and may lie inside the real gap, above all where HSE06's is too narrow. Another functional's values are for the same charges, from its own valence band, and may lie outside its own gap. They're left out where no such state was obtained in it, or its lowest isn't counted. A state isn't counted if a carrier has over 30% of its weight spread on the far half of the atoms, so shallow, hydrogen-like levels are missing, and such a donor or acceptor shows as charged across the gap. Nor is one in which the host breaks down at an extreme charge, by joining its anions with more holes than the parts bring or by further atoms leaving their sites, though most that have a milder charge's shape do count, as do most pairs with v_O at +2. Such states weren't searched in full. A state's energy is its cell's less the perfect cell's, with its electrons exchanged at the valence band's top and no reservoir for its atoms. Its nearest atoms are in Å from its middle. An atom's moment is the spin in its share of the cell, which can be a neighbour's dangling bond's. A small v is a vacancy.", "band_gap_eV": {"HSE06": 5.7, "PBE0": 6.45, "r2SCAN": 4.44}, "binding_energies": {"at_fixed_charge": [{"reaction": "H_i(+1) + H_i(+1) → H_i–H_i(+2)", "binding_eV": {"HSE06": -0.21, "PBE0": -0.21, "r2SCAN": -0.2, "r2SCAN_in_the_large_cell": -0.19}}, {"reaction": "H_i(-1) + H_i(+1) → H_i–H_i(0)", "binding_eV": {"HSE06": 0.48, "PBE0": 0.48, "r2SCAN": 0.55, "r2SCAN_in_the_large_cell": 0.52}}, {"reaction": "H_i(-1) + H_i(-1) → H_i–H_i(-2)", "binding_eV": {"HSE06": -0.11, "PBE0": -0.11, "r2SCAN": -0.11, "r2SCAN_in_the_large_cell": -0.11}}], "by_fermi_level_in_HSE06": [{"fermi_level": "the host's own trapped hole's", "reaction": "H_i(+1) + H_i(+1) → H_i–H_i(+2)", "binding_eV": {"HSE06": -0.21}}, {"fermi_level": "mid-gap", "reaction": "H_i(+1) + H_i(+1) → H_i–H_i(+2)", "binding_eV": {"HSE06": -0.21}}, {"fermi_level": "the conduction band's bottom", "reaction": "H_i(-1) + H_i(-1) → H_i–H_i(-2)", "binding_eV": {"HSE06": -0.11}}], "between_neutral_defects_in_HSE06": {"binding_eV": {"HSE06": 3.69}, "with_their_carriers_in_the_crystal": []}}, "stable_charges_in_HSE06": [2, 0, -2], "charge_transition_levels": [{"transition": "(+2/0)", "above_valence_band_eV": {"HSE06": 3.45, "PBE0": 3.83, "r2SCAN": 2.59, "r2SCAN_in_the_large_cell": 2.6}, "below_conduction_band_in_HSE06_eV": 2.25}, {"transition": "(0/-2)", "above_valence_band_eV": {"HSE06": 4.09, "PBE0": 4.47, "r2SCAN": 3.3, "r2SCAN_in_the_large_cell": 3.27}, "below_conduction_band_in_HSE06_eV": 1.61}], "levels_of_metastable_charges_between": [{"transition": "(-1/-2)", "above_valence_band_eV": {"HSE06": 2.31, "r2SCAN": 1.99}, "below_conduction_band_in_HSE06_eV": 3.38}], "parts_alone": {"H_i": {"stable_charges_in_HSE06": [1, -1], "charge_transition_levels": [{"transition": "(+1/-1)", "above_valence_band_eV": {"HSE06": 3.79, "PBE0": 4.17, "r2SCAN": 2.97, "r2SCAN_in_the_large_cell": 2.96}, "below_conduction_band_in_HSE06_eV": 1.9}], "levels_of_metastable_charges_between": [{"transition": "(+1/0)", "above_valence_band_eV": {"HSE06": 5.4, "r2SCAN": 4.41}, "below_conduction_band_in_HSE06_eV": 0.3}, {"transition": "(0/-1)", "above_valence_band_eV": {"HSE06": 2.19, "r2SCAN": 1.52}, "below_conduction_band_in_HSE06_eV": 3.51}]}}, "states": [{"method": "HSE06", "charge": 2, "stable_for_fermi_levels_eV": [0.0, 3.45], "net_spin_μB": 0, "structure": "One H lies between the sites, with 1 O at 0.99 Å. One H lies between the sites, with 1 O at 0.99 Å. Those two atoms are 2.93 Å apart.", "energy_eV": {"HSE06": -37.113}, "of_which_Kumagai_Oba_correction_eV": 0.439, "nearest_atoms": ["H 1.19 0.68 -0.51", "H -1.19 -0.68 0.51", "O 1.82 0.00 -0.85", "O -0.50 -0.35 1.14", "O -2.43 -0.24 -0.55", "O 0.13 1.96 -0.96", "Sc -1.50 1.44 0.31", "Sc 0.98 0.97 -2.64", "Sc 1.10 -1.71 0.41", "O -0.25 -2.45 -1.02", "Sc 3.56 0.61 0.40", "Sc -1.12 -1.61 2.89", "O -2.59 -2.47 1.72", "O 2.41 2.10 1.28", "O 2.27 -0.58 1.74", "O 0.08 -2.94 1.65", "Sc -1.77 -1.54 -2.14", "Sc -3.92 -1.54 0.33", "Sc 1.05 3.42 0.34"], "next_state_found": {"method": "HSE06", "higher_by_eV": {"HSE06": 0.02}, "net_spin_μB": 0, "structure": "One H lies between the sites, with 1 O at 0.99 Å. One H lies between the sites, with 1 O at 1.00 Å. Those two atoms are 3.16 Å apart."}}, {"method": "HSE06", "charge": 0, "stable_for_fermi_levels_eV": [3.45, 4.09], "net_spin_μB": 0, "structure": "One H lies between the sites, with 1 H at 0.74 Å, 4 O at 2.08 to 2.37 Å and 3 Sc at 2.19 to 2.28 Å. One H lies between the sites, with 1 H at 0.74 Å, 3 O at 1.96 to 2.23 Å and 3 Sc at 2.15 to 2.22 Å. Those two atoms are 0.74 Å apart.", "energy_eV": {"HSE06": -30.213}, "of_which_Kumagai_Oba_correction_eV": 0, "nearest_atoms": ["H 0.05 0.28 -0.24", "H -0.05 -0.28 0.24", "O 0.13 -0.35 2.19", "O 0.13 -2.24 0.00", "O -0.26 2.33 -0.12", "Sc 1.68 -1.26 1.06", "O 0.22 0.07 -2.38", "Sc 1.32 1.60 -1.44", "Sc -1.19 1.22 1.41", "Sc -1.19 -1.24 -1.41", "O -2.22 0.17 -0.11", "O 2.40 0.06 -0.50"], "next_state_found": {"method": "HSE06", "higher_by_eV": {"HSE06": 0.26}, "net_spin_μB": 0, "structure": "One H lies between the sites, with 4 Sc at 2.07 to 2.24 Å and 6 O at 2.33 to 2.43 Å. One H lies between the sites, with 1 O at 0.99 Å. Those two atoms are 4.33 Å apart."}}, {"method": "HSE06", "charge": -1, "stable_for_fermi_levels_eV": null, "net_spin_μB": 1, "structure": "One H lies between the sites, with 4 Sc at 2.26 to 2.32 Å and 6 O at 2.27 to 2.33 Å. One H lies between the sites, with 4 Sc at 2.08 to 2.27 Å and 6 O at 2.33 to 2.43 Å. Those two atoms are 5.42 Å apart. Its largest moments, in μB, are 0.60 on H.", "energy_eV": {"HSE06": -24.353}, "of_which_Kumagai_Oba_correction_eV": 0.064}, {"method": "HSE06", "charge": -2, "stable_for_fermi_levels_eV": [4.09, 5.7], "net_spin_μB": 0, "structure": "One H lies between the sites, with 4 Sc at 2.09 to 2.26 Å and 6 O at 2.33 to 2.43 Å. One H lies between the sites, with 4 Sc at 2.08 to 2.26 Å and 6 O at 2.34 to 2.44 Å. Those two atoms are 5.34 Å apart.", "energy_eV": {"HSE06": -22.04}, "of_which_Kumagai_Oba_correction_eV": 0.306, "nearest_atoms": ["H 0.00 -1.06 -2.45", "H 0.00 1.06 2.45", "Sc 0.96 -0.29 1.19", "Sc -1.29 -0.09 -1.13", "Sc 1.34 -2.32 -1.46", "Sc 0.98 0.29 -3.75", "Sc -1.29 0.09 3.81", "Sc 1.34 2.35 3.43", "Sc -1.30 -2.36 -3.76", "Sc -1.31 2.34 1.13", "O -0.53 1.21 -2.58", "O 2.27 -1.15 -2.99", "O 2.27 1.15 1.93", "O -0.09 1.59 4.73", "O -0.54 -1.22 2.41", "O -0.10 -1.57 -0.16", "O -0.10 -3.48 -2.44", "O -2.43 1.05 2.36", "O -0.10 3.49 2.47", "O 0.01 -1.16 -4.89", "O -2.43 -1.05 -2.57", "O 0.03 1.14 0.02"], "next_state_found": {"method": "HSE06", "higher_by_eV": {"HSE06": 0.22}, "net_spin_μB": 0, "structure": "One H lies between the sites, with 4 Sc at 2.14 to 2.15 Å and 6 O at 2.35 to 2.40 Å. One H lies between the sites, with 4 Sc at 2.14 to 2.15 Å and 6 O at 2.35 to 2.40 Å. Those two atoms are 3.83 Å apart."}}, {"method": "HSE06", "charge": -3, "stable_for_fermi_levels_eV": null, "net_spin_μB": 1, "structure": "One H lies between the sites, with 4 Sc at 2.08 to 2.15 Å and 6 O at 2.38 to 2.40 Å. One H lies between the sites, with 4 Sc at 2.08 to 2.15 Å and 6 O at 2.38 to 2.40 Å. Those two atoms are 3.83 Å apart. No atom near it has a moment of 0.1 μB.", "energy_eV": {"HSE06": -15.899}, "of_which_Kumagai_Oba_correction_eV": 0.721}, {"method": "HSE06", "charge": -4, "stable_for_fermi_levels_eV": null, "net_spin_μB": 0, "structure": "One H lies between the sites, with 4 Sc at 2.06 to 2.39 Å and 6 O at 2.32 to 2.39 Å. One H lies between the sites, with 4 Sc at 2.08 to 2.29 Å and 6 O at 2.31 to 2.44 Å. Those two atoms are 3.59 Å apart.", "energy_eV": {"HSE06": -9.671}, "of_which_Kumagai_Oba_correction_eV": 1.144}], "search": {"charges_tried": [-4, -3, -2, -1, 0, 1, 2], "r2SCAN_relaxations_in_the_small_cell": 352, "r2SCAN_relaxations_in_the_main_cell": 45, "HSE06_relaxations": 17}, "host_crystal": {"lattice": "relaxed in r²SCAN", "primitive_cell_Å": ["4.9176 4.9176 4.9176", "4.9176 -4.9176 -4.9176", "-4.9176 4.9176 -4.9176"], "atoms_Å": ["Sc 0.0000 0.0000 0.0000", "Sc 0.0000 4.9176 0.0000", "Sc 0.0000 0.0000 -4.9176", "Sc 4.9176 0.0000 0.0000", "Sc -2.1054 4.9176 -2.4588", "Sc 7.0231 0.0000 -2.4588", "Sc 2.1054 0.0000 -2.4588", "Sc 2.8122 4.9176 -2.4588", "Sc 2.4588 2.8122 0.0000", "Sc 2.4588 2.1054 -4.9176", "Sc 7.3764 2.1054 0.0000", "Sc -2.4588 2.8122 -4.9176", "Sc 0.0000 2.4588 -7.0231", "Sc 4.9176 2.4588 2.1054", "Sc 4.9176 2.4588 -2.8122", "Sc 0.0000 2.4588 -2.1054", "O 0.9392 1.3915 -3.6275", "O 3.9784 3.5261 -1.2901", "O -0.9392 3.5261 -3.6275", "O 5.8568 1.3915 -1.2901", "O 0.9392 8.4438 -1.2901", "O 3.9784 -3.5261 -3.6275", "O -0.9392 6.3091 -1.2901", "O 5.8568 -1.3915 -3.6275", "O 1.2901 5.8568 -3.5261", "O 3.6275 -0.9392 -1.3915", "O 1.2901 3.9784 -1.3915", "O 3.6275 0.9392 -3.5261", "O 3.6275 5.8568 3.5261", "O 1.2901 -0.9392 -8.4438", "O 3.6275 3.9784 1.3915", "O 1.2901 0.9392 -6.3091", "O 1.3915 6.2077 0.9392", "O 3.5261 -1.2901 -5.8568", "O 3.5261 6.2077 -0.9392", "O 1.3915 -1.2901 -3.9784", "O 3.5261 3.6275 -3.9784", "O 1.3915 1.2901 -0.9392", "O 1.3915 3.6275 -5.8568", "O 3.5261 1.2901 0.9392"], "static_permittivity_in_r2SCAN_xx_yy_zz": [15.6, 15.6, 15.6], "supercells": {"small": {"atoms": 80, "nearest_image_Å": 9.8}, "main": {"atoms": 160, "nearest_image_Å": 13.9, "matrix": [[1, 2, 1], [-2, -1, -1], [-1, 0, 1]], "k_point": [-0.02, -0.23, 0.5]}, "large": {"atoms": 320, "nearest_image_Å": 17}}}, "notes_on_the_results": {"notes_with_values_in_HSE06_unless_they_name_another_method": ["In HSE06 the host traps a hole by itself, 0.19 eV from the band's edge, so a further one that a defect holds no more than 0.05 eV deeper isn't counted."]}, "run_times": ["search of many r²SCAN relaxations, four at a time, in the small cell, 9 runs (81 to 82 atoms): 656 to 1,541 s each on 16 vCPUs (AMD EPYC).", "r²SCAN relaxation, in the main cell, 46 runs: 52 to 400 s each on 8 vCPUs (AMD EPYC, Intel Xeon).", "HSE06 band edges, in the primitive cell (40 atoms): 11 s on 32 vCPUs (AMD EPYC).", "r²SCAN band edges, in the primitive cell, 2 runs (40 atoms): 11 to 17 s each on 32 vCPUs (AMD EPYC).", "HSE06 relaxation, in the main cell, 18 runs: 6 to 21 s each on one H100.", "r²SCAN relaxation, in the large cell, 4 runs: 5 to 7 s each on one H100.", "PBE0 relaxation, in the main cell, 4 runs: 6 to 7 s each on one H100.", "PBE0 band edges, in the primitive cell (40 atoms): 13 s on 32 vCPUs (AMD EPYC)."]}